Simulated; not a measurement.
{"formula": "Li2CdSiO4", "space_group": "Pmn2_1", "property": "orbital make-up of the electronic states", "method": {"name": "r²SCAN, with Löwdin's projections of the states", "program": "our DFT code", "known_error": "In our tests on 61 crystals, our DFT code and VASP agreed within 0.05 eV on a centre and 1 point on a share nine times in ten, but another choice of orbitals often changes a share by 10 to 60% of itself, and typically moves a centre by 0.1 eV, or by 0.3 for an early metal's d and 0.7 for a metal's p."}, "notes": ["Our DFT code projects the states on free atoms' orbitals, made orthogonal by Löwdin's method, and our own script averages over energy, so counts and shares are approximate.", "A shell's centre is the mean energy of the middle 80% of its filled states, over all its element's atoms, and its marks are the means around their 10% and 90% points. Its count includes its share of the bonds, so a formally empty shell has one too.", "What a shell has below the lowest energy that is counted, as in the 2s bands of N, O and F, is left out, so its count can be short.", "In our tests against measurement (in arXiv:1505.05245 and arXiv:2007.11150), r²SCAN put the d states of Zn and Cd 1.6 to 3.2 eV too high.", "Energies are from the valence-band top, and states are counted down to −12 eV, or −17 for Cd 4d. A shell may have gaps between its marks, so its centre is a mean and needn't be a level. Weight in a distant band can pull a mark far out, and the centre too.", "The shares of the highest filled and the lowest empty state are means over any states that are degenerate with them. Those within 0.3 eV can differ, since a flatter band nearby can outweigh that state.", "The remaining notes are on the crystal's structure and ground state.", "The gap in r²SCAN is typically 20 to 30% too narrow, by our tests."], "caution": "Some of these results are doubtful; see the notes after them.", "structure": {"cell": {"a": 6.505, "b": 5.323, "c": 5.043}, "sites": [["Li", "4b", 0.2495, 0.1703, 0], ["Cd", "2a", 0, 0.3226, 0.4962], ["Si", "2a", 0, 0.6871, 0.0071], ["O", "2a", 0, 0.3854, 0.9329], ["O", "2a", 0, 0.7112, 0.3305], ["O", "4b", 0.2024, 0.8272, 0.8831]], "relaxed_in": "r²SCAN", "starting_structure": "a calculated one from the Materials Cloud three-dimensional crystals database, as copied in the data set Massive Atomic Diversity"}, "values": {"filled_shells": {"Cd 4d": {"electrons_per_atom": 9.9, "centre_eV": -6.21, "lower_mark_eV": -6.6, "upper_mark_eV": -4.2}, "Si 3p": {"electrons_per_atom": 0.9, "centre_eV": -3.47, "lower_mark_eV": -5.3, "upper_mark_eV": -2.1}, "O 2p": {"electrons_per_atom": 5.3, "centre_eV": -2.0, "lower_mark_eV": -4.9, "upper_mark_eV": -0.4}}, "shares_within_0.3_eV_of_the_valence_band_top_percent": {"O 2p": 93, "Cd 4d": 5, "the rest": 2}, "shares_within_0.3_eV_of_the_conduction_band_bottom_percent": {"O 2p": 10, "the rest": 90}, "shares_of_the_highest_filled_state_percent": {"O 2p": 92, "Cd 4d": 7, "the rest": 2}, "shares_of_the_lowest_empty_state_percent": {"O 2p": 7, "the rest": 93}}, "ground_state": {"method": "r²SCAN", "program": "our DFT code", "energy_above_hull_meV_per_atom": 0, "magnetic_order": "none"}, "notes_on_the_results": {"notes": ["The rest of the states lies in shells that aren't named, such as most elements' outer s, or in no orbital, as between the atoms. At the conduction-band bottom it is so large that the named shells are a poor description. Most metals' empty p shells aren't projected on, so their neighbours' counts and shares take in part of that weight."]}, "run_times": {"this_property": ["Our DFT code, r²SCAN single point with density of states (16 atoms, 100 k-points, 1,089-point k-mesh for the density of states): 25 s on 16 vCPUs (AMD EPYC)."]}}